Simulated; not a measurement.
{"formula": "Mg2CuGa6", "space_group": "C2/m", "property": "plasma frequency and Fermi velocity", "method": {"name": "r²SCAN", "program": "The DFT code and BoltzTraP2 26.3.1", "known_error": "In our tests on 28 metals, its plasma frequencies missed the measured ones by 13% in the median and were mostly too high, most of all in the magnets Fe and FeSn, at 1.7 and 2.6 times the measured."}, "notes": ["BoltzTraP2 interpolated the bands from 2743 irreducible k-points. The sums over the Fermi surface are at 300 K, without spin–orbit coupling. The plasma frequency is Drude's, unscreened. All electrons are taken to have one mean free path λ, which isn't calculated. Correlations that make electrons heavier are left out."], "structure": {"cell": {"a": 9.547, "b": 5.42, "c": 6.039, "beta": 90.28}, "sites": [["Mg", "4i", 0.3353, 0, 0.1013], ["Cu", "2a", 0, 0, 0], ["Ga", "4i", 0.1699, 0, 0.6824], ["Ga", "8j", 0.0868, 0.2551, 0.3215]], "relaxed_in": "r²SCAN", "starting_structure": "a calculated one from the Alexandria database"}, "values": {"plasma_frequency_eV": 7.61, "rms_fermi_velocity_1e5_m_per_s": 11.2, "resistivity_times_mean_free_path_1e-16_ohm_m2": 9.9, "lowest_plasma_frequency_eV": 6.33, "highest_plasma_frequency_eV": 8.36, "resistivity_times_mean_free_path_along_best_axis_1e-16_ohm_m2": 8.43, "resistivity_times_mean_free_path_along_worst_axis_1e-16_ohm_m2": 13.2}, "ground_state": {"method": "r²SCAN", "program": "dft", "energy_above_hull_meV_per_atom": 81, "magnetic_order": "none"}, "notes_on_the_results": {"notes": ["The plasma frequency is 8.36 eV along a, 7.98 along b and 6.33 along c, with a root mean square of 7.61. On their own k-mesh, these sums have 0.31 states per eV and atom at the Fermi level.", "The resistivity times λ is 8.43 × 10⁻¹⁶ Ω m² along a, 9.19 along b and 13.2 along c, with a harmonic mean of 9.90."]}, "run_times": {"this_property": ["r²SCAN single point with band energies, 8 runs (9 atoms, 288 k-points): from 14 s (bands at 371 k-points) to 42 s (bands at 1,371 k-points) on 16 vCPUs, summing to 2.9 min.", "BoltzTraP2, band interpolation and Boltzmann transport, 4 runs (9 atoms, 6 bands): from 12 s (140 irreducible k-points) to 47 s (2,743 irreducible k-points) on 4 vCPUs (AMD EPYC), summing to 84 s.", "Together these used 52 vCPU-minutes."]}}